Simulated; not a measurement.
{"formula": "SrRuO4", "space_group": "I4_1/a", "property": "magnetic ground state among collinear orders", "method": {"name": "r²SCAN", "program": "our DFT code", "known_error": "On insulators without a U in our tests, it told rightly whether a magnet has a net moment or is an antiferromagnet in 124 of 135, missed measured ordered moments by 0.4 μB on average, and gave an order to 9 of 22 that really have none."}, "notes": ["The moments are spins alone, and a site's is that within a sphere whose radius is about 0.4 of its atom's shortest bond. That holds only a third to three quarters of a 4d or 5d ion's spin."], "caution": "Some of these results are doubtful; see the notes after them.", "structure": {"origin_choice": 2, "cell": {"a": 5.379, "c": 12.096}, "sites": [["Sr", "4a", 0, 0.25, 0.125], ["Ru", "4b", 0, 0.25, 0.625], ["O", "16f", 0.1368, 0.0102, 0.7052]], "relaxed_in": "r²SCAN", "starting_structure": "a calculated one from the Open Quantum Materials Database"}, "values": {"magnetic_order": "antiferromagnetic", "kind_of_order_is_decided_in_this_method": true, "net_moment_μB_per_formula_unit": 0.0, "site_moments_μB": {"Ru": [0.8, -0.8], "O": [0.17, -0.17]}, "list_of_orders": [{"order": "the ground state's order (spins opposed in half of the Ru–Ru pairs at 4.05 Å and all at 5.38 Å)", "energy_meV_per_magnetic_atom": -9.0}, {"order": "spins opposed in 3/4 of the Ru–Ru pairs at 4.05 Å and half at 5.38 Å", "energy_meV_per_magnetic_atom": -8.3}, {"order": "spins opposed in all of the Ru–Ru pairs at 4.05 Å and none at 5.38 Å", "energy_meV_per_magnetic_atom": -7.4}, {"order": "spins opposed in 1/4 of the Ru–Ru pairs at 4.05 Å and half at 5.38 Å", "energy_meV_per_magnetic_atom": -6.2}, {"order": "parallel spins", "energy_meV_per_magnetic_atom": 0}]}, "ground_state": {"method": "r²SCAN", "program": "our DFT code", "energy_above_hull_meV_per_atom": 0}, "notes_on_the_results": {"notes": ["By their coarse meshes of k-points, the list's energies can be several meV off.", "An estimate puts this formula's other structure higher. It rests on a stored DFT result in VASP's r²SCAN, shifted by a fit to the scale of our DFT code's r²SCAN. Only the shift depends on a structure that a learned potential relaxed.", "Spins are opposed in half of the Ru–Ru pairs at 4.05 Å and in all at 5.38 Å. The spins form (110) layers 1.9 Å apart, two up and two down.", "This is the lowest state found from seven collinear starts. The list's distances and energies, per Ru, are from rougher runs with fewer k-points, on the structure relaxed from parallel spins. With the full k-points, and relaxed only where that promised a gain, this state lies 9.0 meV per Ru below parallel spins. The list leaves out further states, from −3.9 up.", "Without a U, the gap in r²SCAN of a compound with moments on an open d shell can be several times too narrow.", "The ground state leaves out spin–orbit coupling, which is strong on Ru, and can change or remove the moments, and with them the order and any gap."]}}